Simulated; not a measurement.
{"formula": "Na3CuSnSe4", "space_group": "P2_1/c", "property": "effective masses", "method": {"name": "r²SCAN+rVV10 without spin–orbit coupling or phonons, as the bare bands' conductivity masses, averaged over each edge's carriers at 300 K", "program": "The DFT code and BoltzTraP2 26.3.1", "known_error": "In our tests against HSE06 with spin–orbit coupling, r²SCAN's mean masses were 8% off for the electrons of 12 semiconductors and 13% off for the holes of nine, which were mostly too light."}, "notes": ["A carrier's mass is the harmonic mean over directions.", "The distance to the next band is the least at one k-point, among the states within 0.1 eV of the edge.", "Spin–orbit coupling on its heavy atoms can change the masses markedly.", "The remaining notes are on the crystal's structure and ground state.", "r²SCAN+rVV10 puts Cu's and Ag's filled d levels too high, so such a compound's gap is typically 0.6 to 1.1 eV too narrow, and can close."], "values": {"electron_mass_mₑ": 0.27, "electron_masses_by_direction_mₑ": {"at 11° from a": 0.25, "along b": 0.26, "at 11° from the normal to the ab plane": 0.29}, "electron_density_of_states_mass_mₑ": 0.25, "effective_density_of_conduction_states_at_300_K_per_cm3": 3.1e+18, "conduction_bottom_at": "Γ", "distance_to_the_next_conduction_band_eV": 0.49, "hole_mass_mₑ": 2.8, "hole_masses_by_direction_mₑ": {"at 9° from c": 1.4, "along b": 3.8, "at 9° from the normal to the bc plane": 8.1}, "hole_density_of_states_mass_mₑ": 3.3, "effective_density_of_valence_states_at_300_K_per_cm3": 1.5e+20, "valence_top_at": "Γ", "distance_to_the_next_valence_band_eV": 0.0}, "structure": {"cell": {"a": 6.845, "b": 10.13, "c": 14.478, "beta": 117.68}, "sites": [["Na", "4e", 0.1005, 0.1192, 0.125], ["Na", "4e", 0.2446, 0.606, 0.0158], ["Na", "4e", 0.3172, 0.1363, 0.8767], ["Cu", "4e", 0.1159, 0.6073, 0.2103], ["Sn", "4e", 0.3914, 0.6376, 0.8044], ["Se", "4e", 0.1159, 0.6795, 0.6146], ["Se", "4e", 0.2127, 0.1011, 0.6585], ["Se", "4e", 0.2742, 0.0744, 0.358], ["Se", "4e", 0.3577, 0.6596, 0.3995]], "relaxed_in": "r²SCAN+rVV10", "starting_structure": "a measured one from the Crystallography Open Database"}, "ground_state": {"method": "r²SCAN+rVV10", "program": "dft", "energy_above_hull_meV_per_atom": 21, "magnetic_order": "none"}, "run_times": {"this_property": ["r²SCAN+rVV10 single point with band energies, 6 runs (36 atoms, 12 k-points): from 38 s (bands at 25 k-points) to 2.6 min (bands at 320 k-points) on 16 vCPUs, summing to 9.8 min.", "BoltzTraP2, band interpolation and Boltzmann transport (36 atoms, 10 bands, 470 irreducible k-points): 21 s on 4 vCPUs (AMD EPYC).", "Together these used 2.6 vCPU-hours."]}}